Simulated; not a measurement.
{"formula": "K3AuBi2", "space_group": "C2/c", "property": "orbital make-up of the electronic states", "method": {"name": "r²SCAN+rVV10, with Löwdin's projections of the states", "program": "our DFT code", "known_error": "In our tests on 61 crystals, our DFT code and VASP agreed within 0.05 eV on a centre and 1 point on a share nine times in ten, but another choice of orbitals often changes a share by 10 to 60% of itself, and typically moves a centre by 0.1 eV, or by 0.3 for an early metal's d and 0.7 for a metal's p."}, "notes": ["Our DFT code projects the states on free atoms' orbitals, made orthogonal by Löwdin's method, and our own script averages over energy, so counts and shares are approximate.", "A shell's centre is the mean energy of the middle 80% of its filled states, over all its element's atoms, and its marks are the means around their 10% and 90% points. Its count includes its share of the bonds, so a formally empty shell has one too.", "Energies are from the valence-band top, and states are counted down to −12 eV, or −17 for K 3p, Bi 6s and Bi 6p. A shell may have gaps between its marks, so its centre is a mean and needn't be a level. Weight in a distant band can pull a mark far out, and the centre too.", "The shares of the highest filled and the lowest empty state are means over any states that are degenerate with them. Those within 0.3 eV can differ, since a flatter band nearby can outweigh that state.", "These states are calculated without spin–orbit coupling, which would split Au 5d and Bi 6p."], "caution": "Some of these results are doubtful; see the notes after them.", "values": {"filled_shells": {"K 3p": {"electrons_per_atom": 6.0, "centre_eV": -15.3, "lower_mark_eV": -15.5, "upper_mark_eV": -15.1}, "Au 5d": {"electrons_per_atom": 9.8, "centre_eV": -4.22, "lower_mark_eV": -4.6, "upper_mark_eV": -3.8}, "Bi 6s": {"electrons_per_atom": 1.8, "centre_eV": -10.52, "lower_mark_eV": -11.4, "upper_mark_eV": -8.1}, "Bi 6p": {"electrons_per_atom": 4.0, "centre_eV": -1.76, "lower_mark_eV": -4.3, "upper_mark_eV": -0.4}}, "shares_within_0.3_eV_of_the_valence_band_top_percent": {"Bi 6p": 86, "Au 5d": 4, "Bi 6s": 1, "the rest": 9}, "shares_within_0.3_eV_of_the_conduction_band_bottom_percent": {"Bi 6p": 38, "Bi 6s": 10, "Au 5d": 3, "the rest": 48}, "shares_of_the_highest_filled_state_percent": {"Bi 6p": 91, "Au 5d": 4, "Bi 6s": 1, "the rest": 5}, "shares_of_the_lowest_empty_state_percent": {"Bi 6p": 41, "Bi 6s": 14, "Au 5d": 4, "the rest": 41}}, "structure": {"cell": {"a": 11.623, "b": 6.956, "c": 11.759, "beta": 116.36}, "sites": [["K", "4e", 0, 0.2034, 0.25], ["K", "8f", 0.1928, 0.1016, 0.0715], ["Au", "4e", 0, 0.685, 0.25], ["Bi", "8f", 0.1098, 0.3699, 0.5887]], "relaxed_in": "r²SCAN+rVV10", "starting_structure": "a calculated one from the Alexandria database"}, "ground_state": {"method": "r²SCAN+rVV10", "program": "our DFT code", "energy_above_hull_meV_per_atom": 45, "magnetic_order": "none"}, "notes_on_the_results": {"notes": ["The highest energy at which K 3p holds most of the states is −15.05 eV, and the next band begins 3.50 eV above that.", "The rest of the states lies in shells that aren't named, such as most elements' outer s, or in no orbital, as between the atoms. At the conduction-band bottom it is so large that the named shells are a poor description. Most metals' empty p shells aren't projected on, so their neighbours' counts and shares take in part of that weight.", "The remaining notes are on the crystal's structure and ground state.", "Spin–orbit coupling narrows the gap in r²SCAN+rVV10 little, if at all. In our tests on such compounds of Pb, Bi or Po, that gap was typically 20 to 30% narrower than HSE06's, which may itself be too wide."]}, "run_times": {"this_property": ["Our DFT code, r²SCAN+rVV10 single point with density of states (12 atoms, 5×5×5 k-mesh, 10×10×10 k-mesh for the density of states): 1.9 min on 16 vCPUs (Intel Xeon)."]}}